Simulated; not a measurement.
{"formula": "YbCdPb", "space_group": "P-62m", "property": "electric field gradients and quadrupole couplings", "method": {"name": "r²SCAN", "program": "dft", "known_error": "In our tests on 74 crystals, 83 quadrupole couplings of various elements lay typically 10% from the measured ones, and within 25% four times in five, though small ones can be far off."}, "notes": ["The gradients are for atoms at rest. Vzz is the tensor's principal value of largest size. A site's number counts its element's sites in the structure's order.", "Spin–orbit coupling is left out, which can move the gradients at and beside Yb and Pb. In our tests it moved some heavy elements' by next to nothing, and Bi's in Bi₂Se₃ by over half.", "We haven't compared a gradient at Pb1 and Pb2 with measurement, so the known error doesn't cover it.", "The remaining notes are on the crystal's structure and ground state.", "r²SCAN binds trivalent Yb too weakly, by about 0.6 eV for each Yb atom beyond its usual error, and divalent YbCl₂ by 0.4, in our tests against measurement. It also puts Yb's filled 4f levels too high, which narrows the gap of a compound of divalent Yb or closes it."], "caution": "The crystal's structure or ground state is in some doubt; see the notes after the results.", "structure": {"cell": {"a": 7.746, "c": 4.688}, "sites": [["Yb", "3f", 0.423, 0, 0], ["Cd", "3g", 0.7504, 0, 0.5], ["Pb", "1a", 0, 0, 0], ["Pb", "2d", "1/3", "2/3", 0.5]], "relaxed_in": "r²SCAN", "starting_structure": "a calculated one from the Materials Project"}, "values": {"sites": {"Yb": {"Vzz_1e21_V_per_m2": null}, "Cd": {"Vzz_1e21_V_per_m2": -2.41, "asymmetry": 0.13, "Vzz_axis": "at right angles to c"}, "Pb1": {"Vzz_1e21_V_per_m2": 20.4, "asymmetry": 0.0}, "Pb2": {"Vzz_1e21_V_per_m2": -39.3, "asymmetry": 0.0}}}, "ground_state": {"method": "r²SCAN", "program": "dft", "energy_above_hull_meV_per_atom": 0, "magnetic_order": "none"}, "notes_on_the_results": {"notes": ["In 10²¹ V/m², Vzz comes out as +8.42 (asymmetry 0.73) at Yb. That isn't given as a value, since the f shell may be partly filled, and this calculation can't be relied on for which of its orbitals are filled.", "Among the atoms of Cd, Vzz lies along 3 different directions.", "At Pb1 and Pb2, a coarser mesh of k-points may change the gradient by up to a quarter, or by 0.04 × 10²¹ V/m² where it is small.", "The remaining notes are on the crystal's structure and ground state.", "Spin–orbit coupling takes the ground state's density of states at the Fermi level from 0.32 to 0.73 per eV per atom. So large a change may come from a sharp peak, and is then unreliable."]}, "run_times": {"this_property": ["r²SCAN single point with electric field gradients (9 atoms, 2,178 k-points): 32 s on 16 vCPUs (AMD EPYC).", "r²SCAN single point with electric field gradients (9 atoms, 1,134 k-points): 1.8 min on 4 vCPUs (AMD EPYC).", "Together these used 16 vCPU-minutes."]}}